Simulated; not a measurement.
{"formula": "Li2Cu2Br5", "space_group": "P-1", "property": "band gap", "method": {"name": "HSE06, without phonons or spin–orbit coupling", "program": "dft", "known_error": "We have no test on such magnets, and in our tests on 44 magnetic insulators of 3d metals HSE06 missed the measured gap by 0.7 eV on average."}, "notes": ["Whether the gap is direct is judged in the zone of the magnetic cell, which is twice as large as the crystal's primitive cell and folds its bands.", "The remaining notes are on the crystal's structure and ground state.", "r²SCAN binds monovalent Cu in halides too weakly against divalent Cu and the metal, by 0.3 to 0.5 eV for each Cu atom in our tests against measurement. So it makes the real CuCl, CuBr and CuI unstable, and halides with less Cu too stable.", "A non-collinear magnetic order, of which none was calculated, may be lower.", "r²SCAN+rVV10 can choose the wrong magnetic order, or give one to a crystal that really has none."], "caution": "The crystal's structure or ground state is in some doubt; see the notes after the results.", "structure": {"cell": {"a": 3.905, "b": 6.661, "c": 9.451, "alpha": 65.96, "beta": 99.67, "gamma": 86.35}, "sites": [["Li", "2i", 0.0591, 0.9574, 0.745], ["Cu", "2i", 0.2982, 0.6369, 0.2284], ["Br", "1a", 0, 0, 0], ["Br", "2i", 0.1797, 0.5565, 0.8039], ["Br", "2i", 0.5235, 0.8079, 0.3949]], "relaxed_in": "r²SCAN+rVV10", "starting_structure": "a calculated one from the Alexandria database"}, "values": {"band_gap_eV": 0.71, "gap_type": "indirect", "least_direct_gap_eV": 0.75, "sizes_of_the_largest_moments_within_atomic_spheres_μB": {"Cu": 0.31, "Br": 0.11}}, "ground_state": {"method": "r²SCAN+rVV10", "program": "dft", "energy_above_hull_meV_per_atom": 71, "band_gap_eV": 0.26, "magnetic_order": "antiferromagnetic"}, "notes_on_the_results": {"notes": ["The remaining notes are on the crystal's structure and ground state.", "The crystal's relaxation moved far from the starting structure."]}, "run_times": {"this_property": ["HSE06 single point with band energies, 2 runs (18 atoms, 18 k-points, spin-polarised): 34 s (bands at 14 k-points) and 85 s (bands at 7 k-points) on 16 vCPUs.", "PBEsol+U single point (18 atoms, 8 k-points, spin-polarised): 5 s on 4 vCPUs (AMD EPYC).", "HSE06 single point (18 atoms, 18 k-points, spin-polarised): 63 s on 16 vCPUs (Intel Xeon).", "Together these used 49 vCPU-minutes."]}}